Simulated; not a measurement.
{"material": "amorphous C₅₈H₂₈Si₁₄ at 1.901 g/cm³", "nominal_atomic_percent": {"C": 58.0, "H": 28.0, "Si": 14.0}, "how_its_cells_were_made": "Learned potentials (NEPs) cooled 6 melts of about 122 atoms (starting temperature 3900 to 4000 K) at 8.5 to 35 K/ps, at the stated density. Of several coolings of each, the amorphous one of lowest energy was annealed by the learned potential PET-MAD. The amorphous ones were 6 from NEP89. VASP, in r²SCAN+rVV10 without spin, then relaxed each glass's atoms at 0 K. Springs hindered gas molecules from forming while it was hot. The density is an input. So fast a quench leaves far more dangling bonds than a real film has, and the composition may really crystallise or unmix.", "remarks": ["Some of these results are doubtful; see the notes after them."], "cell": "Number 1 of 6. One cell's values scatter about the glass's.", "atoms_in_the_cell": {"C": 71, "H": 34, "Si": 17}, "structure": {"method": "A learned potential's quench, last relaxed in r²SCAN+rVV10 by our DFT code.", "cubic_cell_side_angstrom": 10.603, "positions_angstrom": {"C": [[8.69, 10.43, 2.54], [9.17, 4.75, 1.71], [1.4, 5.97, 9.87], [0.81, 3.81, 1.8], [7.22, 10.4, 5.9], [1.02, 5.59, 4.35], [5.41, 4.72, 10.39], [1.74, 1.42, 10.14], [1.19, 3.8, 8.74], [6.53, 0.91, 2.89], [10.38, 10.57, 10.48], [8.62, 3.56, 1.25], [0.6, 2.55, 8.34], [2.73, 3.85, 8.74], [3.24, 3.44, 10.11], [5.59, 8.79, 5.14], [0.04, 8.81, 5.42], [0.56, 4.96, 9.28], [2.54, 2.37, 0.16], [9.22, 9.85, 0.24], [1.63, 1.41, 8.58], [4.36, 3.9, 0.22], [5.83, 2.27, 3.09], [4.99, 6.06, 6.9], [6.64, 2.27, 6.15], [6.23, 6.63, 6.51], [9.78, 5.26, 8.99], [8.87, 3.23, 7.62], [9.26, 6.59, 9.16], [8.94, 7.1, 5.52], [3.51, 7.14, 9.99], [7.11, 5.89, 1.19], [5.6, 5.38, 9.2], [2.75, 2.32, 1.68], [2.74, 6.17, 9.4], [10.48, 4.76, 2.3], [0.88, 0.63, 0.42], [6.62, 4.69, 0.62], [8.26, 4.02, 5.47], [3.83, 5.99, 6.0], [7.44, 1.1, 5.61], [7.84, 0.64, 3.31], [9.88, 2.28, 7.9], [9.86, 0.65, 5.04], [4.71, 5.48, 8.12], [10.53, 7.58, 0.46], [3.22, 5.27, 8.28], [5.83, 9.88, 6.21], [6.98, 2.08, 0.18], [8.26, 9.42, 5.57], [8.39, 5.9, 1.72], [9.61, 9.78, 5.36], [1.44, 6.19, 6.71], [8.51, 1.28, 4.52], [7.92, 8.05, 5.58], [8.7, 8.88, 9.84], [0.05, 5.64, 3.34], [6.5, 7.67, 5.67], [7.18, 8.81, 10.11], [9.51, 7.59, 10.05], [7.03, 9.11, 1.04], [7.84, 3.21, 6.46], [5.58, 1.39, 0.41], [2.69, 5.7, 6.92], [1.98, 3.45, 2.38], [10.29, 7.44, 5.48], [0.79, 6.4, 5.46], [8.9, 4.5, 8.19], [1.09, 6.91, 0.32], [8.39, 9.76, 1.37], [7.34, 3.48, 0.71]], "H": [[0.97, 9.17, 8.45], [8.46, 6.83, 8.47], [10.42, 8.26, 1.29], [6.74, 7.86, 9.8], [9.67, 1.23, 7.69], [7.76, 1.44, 0.6], [9.22, 2.65, 1.31], [9.75, 10.55, 2.75], [8.69, 2.34, 4.32], [5.97, 3.11, 8.57], [8.64, 6.07, 5.49], [9.85, 6.33, 3.51], [3.24, 9.91, 8.42], [6.01, 0.72, 8.36], [10.41, 0.01, 9.39], [7.1, 6.22, 7.0], [7.68, 4.19, 4.57], [6.1, 9.16, 4.23], [5.11, 0.09, 6.09], [7.19, 2.09, 9.71], [8.87, 9.19, 8.8], [6.62, 3.03, 2.95], [3.59, 6.95, 5.51], [8.03, 5.07, 7.92], [10.04, 1.2, 5.97], [5.69, 9.45, 7.2], [8.79, 6.82, 2.12], [4.49, 7.37, 9.63], [9.25, 4.45, 5.51], [0.84, 6.43, 7.57], [6.69, 9.6, 9.53], [0.53, 3.34, 0.86], [5.01, 1.25, 10.1], [6.58, 5.83, 9.07]], "Si": [[3.82, 8.67, 4.3], [4.42, 5.03, 4.38], [2.8, 7.58, 1.01], [5.75, 10.51, 1.52], [5.22, 2.8, 4.79], [6.3, 7.45, 1.79], [4.63, 2.55, 1.55], [1.85, 0.69, 2.07], [1.88, 10.19, 7.87], [1.8, 9.51, 5.51], [3.14, 2.3, 7.67], [4.3, 6.85, 2.84], [1.14, 0.79, 4.34], [2.31, 4.24, 4.04], [5.56, 1.98, 7.73], [2.77, 2.34, 5.34], [3.54, 9.64, 2.11]]}}, "density": {"method": "It's an input.", "g_per_cm3": 1.9}, "pressure": {"method": "The static pressure at that density, in r²SCAN+rVV10 by our DFT code.", "known_error": "It was within 1.5 GPa of VASP's in 19 films. It depends on the quench, and isn't a prediction of a deposited film's stress.", "gpa": -0.9}, "thermal_conductivity": {"method": "Calculated by the harmonic theory of Allen and Feldman, in r²SCAN+rVV10 without spin, by our plane-wave PAW DFT code. That relaxed the cell's atoms again at its volume, to 0.003 eV/Å, and found its force constants by perturbation theory, at 500 eV and the k-point (¼, ¼, ¼). They were interpolated to 4×4×4 wavevectors. The long-ranged forces of the Born charges are left out in this cell, where the filled and empty levels at that k-point, which may be a defect's, lie within 0.5 eV, and the levels there are smeared by 0.05 eV. A mode's diffusivity sums its couplings to the others by the heat flux, and we gave that sum's delta function a Gaussian's standard deviation of 2.2 meV, which is four spacings of the lower half of the modes. The modes have Bose–Einstein statistics, and the structure is frozen at every temperature. Anharmonicity, the long free paths of sound waves, any electrons' heat and a film's interfaces are left out.", "known_error": "It failed its check, and can read far too low. For 17 films of silicon nitride, silicon and carbon at room temperature, it gave a median 0.7 of the measured value, and 0.4 to 1.0 for eight in ten. It told them apart no better than one constant does. Hydrogenated silicon came out at a third of the measured value, and a bulk diamond-like carbon at under a tenth. Three carbon films read 0.8 to 1.5 at room temperature, and 0.4 to 0.9 at 100 K.", "at_300_k_w_per_m_k": 0.889, "along_x_y_and_z_at_300_k_w_per_m_k": [1.14, 0.809, 0.717], "by_temperature_w_per_m_k": {"100 K": 0.367, "150 K": 0.553, "200 K": 0.697, "250 K": 0.806, "300 K": 0.889, "400 K": 1.0, "500 K": 1.08, "600 K": 1.12}}, "notes_on_the_results": {"remarks": ["The cells together hold free molecules, which a real film might lose: 1 CH4."]}, "run_times": ["r²SCAN+rVV10 relaxation, perturbation theory and Allen–Feldman sums in our DFT code (122 atoms): 551 s on 16 vCPUs (AMD EPYC)."]}